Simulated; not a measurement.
{"formula": "Ta2Ni2Ru", "space_group": "P4/mbm", "property": "relaxed structure and formation energy", "method": {"name": "r²SCAN", "program": "dft", "known_error": "On alloys and other crystals with few anions or none in our tests, it missed measured formation enthalpies by 0.05 eV per atom and volumes by 1.5% on average. Its competing phases and elements may have used any of our builds. Put on one zero, their energies agreed within 0.13 meV per atom in nine of ten, but about one magnetic run in fifty ended in another state."}, "notes": ["A learned potential took the relaxation's first steps, and DFT finished it. No distortion of lower symmetry was looked for, except any that an order of spins or orbitals brings, so the crystal may be unstable against one.", "The values with spin–orbit coupling rest on a further run, with no atom moved. All the others leave it out.", "The hull is built from a list of measured and predicted phases of these elements, in the same method. Most of those were relaxed by a learned potential and then loosely by DFT, which in a few left the potential's cell as it was.", "In our tests the cohesive energies of 22 transition metals missed by 0.4 eV per atom on average, and a compound carries its elements' errors in proportion.", "The states at the Fermi level are averaged over about 0.1 eV.", "The formation energy is relative to bcc Ta, ferromagnetic fcc Ni and hcp Ru.", "Our list of phases has no other structure of this formula, so none was compared."], "values": {"formation_energy_eV_per_atom": -0.284, "energy_above_hull_meV_per_atom": 83, "cohesive_energy_eV_per_atom": 6.59, "band_gap_eV": 0.0, "states_at_fermi_level_per_eV_per_atom": 0.6, "unenhanced_sommerfeld_coefficient_mJ_per_K2_per_mol_of_atoms": 1.41, "density_g_per_cm3": 13.78, "volume_Å3_per_atom": 13.99, "magnetic_order": "none", "formation_energy_with_spin_orbit_eV_per_atom": -0.291, "band_gap_with_spin_orbit_eV": 0.0, "states_at_fermi_level_with_spin_orbit_per_eV_per_atom": 0.61, "dimensions_of_bonding": 3, "is_polar": false, "nearest_neighbours_Å": {"Ni–Ni": 2.32, "Ta–Ni": 2.43, "Ni–Ru": 2.67}, "neighbours": {"Ta": "6 Ni (2 at 2.43 and 4 at 2.59 Å), 4 Ru at 2.91 Å and 2 Ta at 3.10 Å", "Ni": "1 Ni at 2.32 Å, 6 Ta (2 at 2.43 and 4 at 2.59 Å) and 2 Ru at 2.67 Å", "Ru": "4 Ni at 2.67 Å, 8 Ta at 2.91 Å and 2 Ru at 3.10 Å"}, "lowest_mixture_of_other_formulas": [{"formula": "TaNi3", "space_group": "I4/mmm", "share_of_atoms": 0.533, "formation_energy_eV_per_atom": -0.341, "structure_is_from": "the Materials Project"}, {"formula": "TaRu", "space_group": "P2/m", "share_of_atoms": 0.333, "formation_energy_eV_per_atom": -0.429, "structure_is_from": "our own calculations"}, {"formula": "Ta3Ru", "space_group": "P4/mmm", "share_of_atoms": 0.133, "formation_energy_eV_per_atom": -0.313, "structure_is_from": "Alexandria"}], "energy_above_that_mixture_meV_per_atom": 83}, "structure": {"cell": {"a": 6.716, "c": 3.101}, "sites": [["Ta", "4g", 0.1807, 0.6807, 0], ["Ni", "4h", 0.3779, 0.8779, 0.5], ["Ru", "2b", 0, 0, 0.5]], "relaxed_in": "r²SCAN", "before_relaxation": {"source": "a calculated one from the Alexandria database", "space_group": "P4/mbm", "cell": {"a": 6.763, "c": 3.139}, "sites": [["Ta", "4g", 0.1801, 0.6801, 0], ["Ni", "4h", 0.3775, 0.8775, 0.5], ["Ru", "2b", 0, 0, 0.5]]}}, "notes_on_the_results": {"notes": ["No lower state came from starting with parallel or opposed spins."]}, "run_times": {"relaxation_and_ground_state": ["The learned potential PET-OMat, first guess at the structure, which DFT may not use (10 atoms): 7 s on 4 vCPUs (AMD EPYC).", "r²SCAN single point, 10 runs: from 13 s (10 atoms, 216 k-points, light settings) to 55 s (20 atoms, 108 k-points, spin-polarised, light settings) on 4 vCPUs (Intel Xeon), summing to 4.5 min.", "r²SCAN single point (20 atoms, 108 k-points, spin-polarised, light settings): 22 s on 16 vCPUs (Intel Xeon).", "r²SCAN relaxation (10 atoms, 256 k-points, 6 steps): 28 s on 4 vCPUs (Intel Xeon).", "r²SCAN single point with band energies (10 atoms, 350 k-points, bands at 169 k-points): 16 s on 16 vCPUs (Intel Xeon).", "r²SCAN single point with density of states (10 atoms, 250 k-points, 2,000-point k-mesh for the density of states): 15 s on 16 vCPUs (Intel Xeon).", "r²SCAN+SOC single point with density of states (10 atoms, 250 k-points, 2,000-point k-mesh for the density of states): 34 s on 16 vCPUs (Intel Xeon).", "Together these used 44 vCPU-minutes."]}}